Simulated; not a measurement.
{"material": "amorphous SiO₂/largely crystalline HfO₂ with an oxide layer of 50% Sr and 50% Ta", "family": "dipole layers between amorphous silica and largely crystalline hafnia", "design": {"dopant": "Ta", "codopant": "Sr", "share": 50}, "added_cations_1e14_per_cm2": {"Sr": 3.63, "Ta": 3.63}, "method": "Learned potentials made this structure. NEP89 quenched the two films, and PET-MAD relaxed them, and then, with every mass set to 25 u, melted the middle of the stack at 5000 K, held it at 3200 K for 4.5 ps, cooled it to 1400 K in 9 ps and then to 100 K, and relaxed it. r²SCAN at 500 eV (PAW, Γ point, dipole correction) then relaxed it for up to 12 steps, towards 0.12 eV/Å. Atoms tagged 0 stayed where the potentials put them, and those tagged 2 moved as one body. The undoped stacks' and crystalline oxides' values were calculated beforehand in the DFT code, with the same PAW files. A threshold shift is the vacuum step of a blank, which is the same stack with a layer of HfO₂, less this stack's.", "check_against_measurements": "This method missed its check: for six elements, differences between mean shifts were 0.32 V off, where 0.25 was allowed and predicting no change gives 0.44. That supports a large change's direction, and not its size. The other quantities are unchecked. Measured with Sr alone, in other stacks: the most negative of five caps of unknown dose (Kirsch et al., Applied Physics Letters, 2008), whose shifts were 0.25 to 0.6 V in size (Sivasubramani et al., VLSI Symposium 2007).", "limits": "There is no silicon channel, gate metal or fixed charge, and the layer was put at the interface by hand. The potentials have no explicit long-range electrostatics. PET-MAD's energies favour large dipoles more than r²SCAN's do, so it probably exaggerates differences between layers. The slab's free faces can set its gap. The melt's height is fixed by an assumed volume for each oxide, which the added thickness mostly repeats.", "note": "This is one small glass. Its step scatters from glass to glass by 0.6 to 1.2 V, depending on the layer, so only the mean of many is a prediction. A state's shares are as the DFT code divides it among the atoms, and another division would give other shares.", "zero_of_the_shifts": "The blank only adds HfO₂ to HfO₂, which should shift nothing, yet its vacuum step lies 0.26 ± 0.05 V from that of the stack with no layer, for an unknown cause. So the zero of these shifts is unsure by about that much, and those from the blank were mostly more negative than the measured ones.", "threshold_shift_of_all_cells_V": {"mean": -0.627, "standard_error": 0.074, "cells": 128, "mean_from_the_stack_with_no_layer": -0.362}, "r2SCAN": {"vacuum_step_hafnia_less_silica_eV": -1.751, "slab_gap_eV": 3.83, "highest_filled_state_shares": {"Si": 0.01, "O": 0.95, "Hf": 0.02, "Ta": 0.01, "Sr": 0.01}, "lowest_empty_state_shares": {"Si": 0.0, "O": 0.4, "Hf": 0.59, "Ta": 0.01, "Sr": 0.0}, "threshold_shift_V": -0.044, "largest_force_left_eV_per_angstrom": 0.29, "dopants": {"Sr": {"effective_coordination_number": 5.15, "oxygen_bond_angstrom": 2.534, "share_of_its_oxygens_on_Si": 0.42, "share_of_its_oxygens_on_Hf": 0.42}, "Ta": {"effective_coordination_number": 4.67, "oxygen_bond_angstrom": 1.924, "share_of_its_oxygens_on_Si": 0.32, "share_of_its_oxygens_on_Hf": 0.53}}, "Si_O_Si_bridges": 43, "oxygens_on_one_Si": 10, "O_O_bonds": 0}, "structure_from_the_learned_potentials": {"cell_angstrom": [10.5, 10.5, 29.0], "elements": "Si O O Si O O Si O O O O O O O O O O O Si Si O Si O O O O Si Si O O Si O O Si Si O Si O Si Si O O O O Si Si O O O O O O O Si Si O O O Si Si Si O O Si O O O Si O O O Si O O O O Hf O O O O Hf O O O O Hf O O O O O O Hf O Hf O O Hf O O O O Hf Hf Hf Hf Hf O Hf Hf Hf Hf O Hf Hf Hf O Hf O O O O Hf O Hf O O O O O O O O O O Hf O O Hf O Hf O O Ta O O O O O O Sr Sr Ta Sr O Ta Sr O Ta O O O O O O", "tags": "0010011010001101100100001001101110110010011110000110110111001001011101011112112111121122221212222122122211212111212211221112211122121222112221121111111111111111111111", "positions_angstrom": [[9.808, 4.388, 5.912], [6.827, 3.411, 7.705], [9.276, 9.7, 11.681], [0.954, 9.727, 6.359], [6.502, 7.398, 5.363], [5.014, 6.948, 9.738], [3.044, 4.539, 9.155], [2.878, 5.903, 8.268], [8.573, 7.876, 9.65], [0.759, 0.532, 5.373], [5.803, 4.938, 5.915], [9.678, 7.114, 7.367], [5.71, 5.934, 12.152], [2.626, 4.268, 13.198], [9.866, 4.404, 7.526], [3.017, 8.332, 9.112], [8.661, 1.869, 11.565], [4.779, 7.23, 7.2], [6.358, 0.833, 6.347], [6.983, 1.906, 11.557], [8.28, 4.0, 5.517], [10.03, 7.358, 5.804], [0.396, 3.266, 5.419], [7.738, 0.859, 7.246], [6.245, 4.679, 9.941], [0.888, 8.255, 5.678], [6.811, 3.658, 6.109], [9.678, 8.486, 10.7], [2.622, 9.932, 11.18], [4.859, 0.7, 7.063], [10.426, 4.227, 9.027], [2.309, 7.315, 11.545], [2.658, 6.246, 16.584], [3.263, 0.778, 7.497], [5.88, 3.393, 9.032], [3.687, 4.932, 10.644], [3.914, 7.117, 8.543], [10.159, 9.804, 7.381], [2.344, 2.593, 13.342], [6.037, 6.415, 6.558], [4.265, 3.652, 8.524], [0.419, 5.056, 12.412], [6.271, 2.154, 10.058], [1.546, 3.944, 9.186], [5.189, 5.652, 10.661], [0.844, 1.93, 6.224], [7.196, 6.24, 7.717], [6.655, 10.052, 5.366], [10.175, 5.834, 5.237], [0.78, 1.214, 10.64], [9.949, 5.465, 9.969], [2.39, 1.992, 6.787], [0.61, 8.744, 9.973], [2.39, 0.967, 10.677], [7.415, 8.677, 5.76], [6.749, 3.001, 12.666], [9.66, 2.99, 9.657], [3.059, 1.024, 9.148], [9.21, 0.554, 7.893], [8.287, 7.394, 8.135], [9.745, 1.579, 10.409], [6.299, 2.237, 5.502], [8.869, 8.301, 5.116], [2.145, 8.556, 10.469], [10.222, 1.77, 7.424], [8.306, 5.469, 12.239], [2.919, 1.987, 11.845], [7.126, 6.512, 12.831], [7.6, 8.695, 7.402], [9.051, 0.454, 9.465], [2.43, 9.941, 7.027], [9.761, 5.78, 11.563], [0.06, 2.944, 18.941], [7.837, 7.913, 17.992], [2.085, 8.958, 16.244], [6.1, 8.91, 23.873], [6.194, 3.897, 18.658], [9.716, 3.363, 16.243], [2.602, 8.913, 23.875], [7.734, 10.357, 18.256], [9.57, 0.3, 20.135], [7.884, 7.474, 15.922], [6.034, 10.475, 20.137], [4.346, 6.508, 21.87], [8.002, 2.773, 18.475], [7.605, 9.002, 14.762], [4.344, 2.51, 23.447], [9.598, 6.472, 23.832], [0.848, 9.232, 22.062], [2.598, 3.658, 23.884], [3.307, 2.297, 14.596], [6.096, 1.217, 23.818], [4.389, 10.442, 18.048], [2.598, 10.347, 22.341], [0.84, 1.262, 21.862], [6.1, 10.348, 22.345], [4.344, 1.257, 21.861], [6.145, 7.745, 19.876], [9.599, 10.352, 22.348], [9.6, 8.915, 23.879], [0.779, 0.17, 18.104], [4.349, 9.23, 22.056], [7.848, 1.261, 21.865], [4.35, 7.764, 23.451], [1.028, 1.396, 19.727], [7.682, 1.243, 19.749], [0.846, 2.51, 23.452], [0.73, 7.196, 16.382], [6.093, 3.658, 23.874], [9.531, 9.306, 18.464], [7.875, 6.604, 19.685], [0.67, 6.458, 19.743], [7.851, 7.764, 23.452], [6.624, 0.411, 12.159], [6.096, 5.098, 22.35], [2.597, 5.099, 22.357], [4.409, 6.457, 19.771], [2.521, 5.701, 20.193], [0.849, 7.766, 23.456], [9.596, 1.219, 23.822], [0.84, 2.161, 13.626], [2.599, 10.48, 20.136], [0.352, 5.55, 17.905], [9.598, 5.102, 22.358], [7.852, 6.51, 21.869], [2.562, 9.428, 18.087], [4.972, 2.524, 17.924], [8.934, 0.606, 14.03], [7.849, 3.984, 22.064], [7.852, 9.233, 22.059], [7.815, 5.24, 18.077], [2.598, 6.471, 23.828], [6.222, 5.268, 20.266], [2.594, 1.216, 23.812], [0.847, 3.985, 22.07], [6.101, 6.468, 23.822], [5.951, 9.058, 18.396], [9.53, 5.294, 20.209], [4.344, 3.981, 22.059], [7.846, 2.512, 23.451], [9.596, 3.661, 23.884], [4.392, 1.398, 19.556], [2.684, 2.449, 19.34], [0.844, 6.513, 21.874], [9.491, 4.063, 17.874], [4.991, 4.887, 15.897], [5.648, 7.796, 16.604], [3.921, 8.048, 18.705], [9.515, 7.867, 19.913], [6.068, 2.539, 20.167], [3.756, 6.564, 14.031], [9.174, 3.2, 13.753], [3.025, 3.682, 17.118], [2.06, 6.11, 13.026], [0.515, 0.3, 15.268], [6.958, 6.285, 14.425], [7.941, 9.874, 13.082], [5.01, 3.926, 13.775], [9.482, 6.358, 15.797], [4.33, 6.555, 15.843], [4.62, 5.184, 18.334], [10.02, 7.338, 11.78], [1.15, 6.927, 14.357], [1.077, 8.004, 18.493], [7.367, 8.019, 12.387], [9.835, 8.795, 16.533]]}, "structure_after_r2SCAN": {"cell_angstrom": [10.5, 10.5, 29.0], "elements": "Si O O Si O O Si O O O O O O O O O O O Si Si O Si O O O O Si Si O O Si O O Si Si O Si O Si Si O O O O Si Si O O O O O O O Si Si O O O Si Si Si O O Si O O O Si O O O Si O O O O Hf O O O O Hf O O O O Hf O O O O O O Hf O Hf O O Hf O O O O Hf Hf Hf Hf Hf O Hf Hf Hf Hf O Hf Hf Hf O Hf O O O O Hf O Hf O O O O O O O O O O Hf O O Hf O Hf O O Ta O O O O O O Sr Sr Ta Sr O Ta Sr O Ta O O O O O O", "tags": "0010011010001101100100001001101110110010011110000110110111001001011101011112112111121122221212222122122211212111212211221112211122121222112221121111111111111111111111", "positions_angstrom": [[9.808, 4.388, 5.912], [6.827, 3.411, 7.705], [9.156, 9.611, 11.7], [0.954, 9.727, 6.359], [6.502, 7.398, 5.363], [4.968, 6.905, 9.76], [3.012, 4.514, 9.113], [2.878, 5.903, 8.268], [8.528, 7.846, 9.655], [0.759, 0.532, 5.373], [5.803, 4.938, 5.915], [9.678, 7.114, 7.367], [5.568, 5.772, 12.14], [2.384, 4.042, 13.16], [9.866, 4.404, 7.526], [2.986, 8.319, 9.081], [8.552, 1.785, 11.529], [4.779, 7.23, 7.2], [6.358, 0.833, 6.347], [6.884, 1.801, 11.472], [8.28, 4.0, 5.517], [10.03, 7.358, 5.804], [0.396, 3.266, 5.419], [7.738, 0.859, 7.246], [6.206, 4.643, 9.925], [0.888, 8.255, 5.678], [6.811, 3.658, 6.109], [9.622, 8.415, 10.728], [2.579, 9.842, 11.16], [4.859, 0.7, 7.063], [10.41, 4.197, 9.017], [2.282, 7.194, 11.454], [2.266, 5.88, 16.276], [3.263, 0.778, 7.497], [5.862, 3.368, 9.006], [3.61, 4.857, 10.633], [3.914, 7.117, 8.543], [10.159, 9.804, 7.381], [1.986, 2.422, 13.236], [6.037, 6.415, 6.558], [4.265, 3.652, 8.524], [0.303, 4.918, 12.303], [6.211, 2.092, 9.977], [1.527, 3.903, 9.133], [5.108, 5.572, 10.632], [0.844, 1.93, 6.224], [7.196, 6.24, 7.717], [6.655, 10.052, 5.366], [10.175, 5.834, 5.237], [0.732, 1.102, 10.547], [9.929, 5.477, 9.889], [2.39, 1.992, 6.787], [0.551, 8.668, 9.996], [2.336, 0.866, 10.637], [7.415, 8.677, 5.76], [6.597, 2.883, 12.585], [9.661, 2.984, 9.72], [3.059, 0.991, 9.146], [9.21, 0.554, 7.893], [8.287, 7.394, 8.135], [9.7, 1.54, 10.421], [6.299, 2.237, 5.502], [8.869, 8.301, 5.116], [2.1, 8.472, 10.44], [10.222, 1.77, 7.424], [8.199, 5.337, 12.065], [2.81, 1.862, 11.848], [7.012, 6.33, 12.714], [7.6, 8.695, 7.402], [9.002, 0.437, 9.454], [2.43, 9.941, 7.027], [9.677, 5.707, 11.482], [-0.685, 2.66, 18.879], [7.418, 7.762, 17.731], [1.678, 8.782, 15.954], [5.602, 8.685, 23.499], [5.652, 3.745, 18.088], [9.561, 3.107, 16.091], [2.104, 8.688, 23.501], [7.274, 10.196, 17.897], [9.072, 0.037, 19.792], [7.661, 7.273, 15.704], [5.574, 10.32, 19.774], [3.849, 6.282, 21.496], [7.405, 2.598, 17.93], [7.2, 8.822, 14.614], [3.847, 2.284, 23.073], [9.1, 6.246, 23.458], [0.35, 9.007, 21.688], [2.1, 3.433, 23.51], [2.706, 2.014, 14.627], [5.598, 0.992, 23.444], [3.945, 10.289, 17.708], [2.101, 10.122, 21.967], [0.343, 1.037, 21.488], [5.602, 10.123, 21.971], [3.846, 1.032, 21.487], [5.686, 7.574, 19.552], [9.102, 10.126, 21.974], [9.102, 8.69, 23.505], [0.304, -0.013, 17.745], [3.852, 9.005, 21.682], [7.351, 1.036, 21.491], [3.852, 7.538, 23.077], [0.498, 1.157, 19.401], [7.207, 1.104, 19.341], [0.348, 2.284, 23.078], [0.474, 6.977, 16.084], [5.595, 3.433, 23.5], [9.078, 9.097, 18.148], [7.402, 6.399, 19.338], [0.217, 6.24, 19.396], [7.353, 7.539, 23.078], [6.442, 0.303, 11.992], [5.599, 4.873, 21.977], [2.099, 4.874, 21.983], [3.944, 6.328, 19.437], [2.081, 5.494, 19.834], [0.351, 7.541, 23.083], [9.099, 0.994, 23.448], [0.454, 2.004, 13.272], [2.108, 10.272, 19.79], [-0.02, 5.243, 17.647], [9.101, 4.876, 21.984], [7.354, 6.285, 21.496], [2.118, 9.269, 17.778], [4.275, 2.439, 17.572], [8.584, 0.447, 13.974], [7.351, 3.759, 21.69], [7.355, 9.007, 21.685], [7.41, 5.108, 17.669], [2.101, 6.246, 23.454], [5.689, 5.04, 19.823], [2.096, 0.991, 23.438], [0.35, 3.76, 21.696], [5.604, 6.243, 23.448], [5.516, 8.898, 18.066], [9.025, 5.073, 19.839], [3.846, 3.756, 21.685], [7.349, 2.287, 23.078], [9.098, 3.436, 23.51], [3.887, 1.248, 19.187], [2.098, 2.248, 18.997], [0.347, 6.287, 21.5], [9.034, 3.848, 17.644], [5.036, 4.461, 15.787], [5.306, 7.519, 16.366], [3.485, 7.9, 18.366], [9.082, 7.63, 19.572], [5.582, 2.371, 19.671], [3.612, 6.13, 14.016], [8.914, 3.215, 13.657], [2.249, 3.385, 16.737], [1.973, 5.938, 12.895], [0.244, 0.163, 14.99], [6.874, 6.023, 14.282], [7.672, 9.713, 12.979], [4.723, 3.597, 13.636], [9.278, 6.128, 15.469], [4.129, 6.076, 15.894], [4.167, 5.242, 17.829], [9.935, 7.25, 11.797], [1.018, 6.858, 14.103], [0.695, 7.791, 18.197], [7.235, 7.838, 12.255], [9.433, 8.534, 16.248]]}, "run_times": ["melt and quench of 2 cells with the learned potential PET-MAD, 64 runs (166 atoms): 3,141 to 6,192 s each on 4 vCPUs (AMD EPYC).", "r²SCAN relaxation, 128 runs (166 atoms): 117 to 1,399 s each on 16 vCPUs (AMD EPYC, Intel Xeon).", "HSE06 single point, 4 runs (166 atoms): 472 to 750 s each on 16 vCPUs (AMD EPYC, Intel Xeon)."]}